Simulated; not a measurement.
{"formula": "Sr2Zn2Sb3", "space_group": "C2/m", "property": "core-level binding energy in X-ray photoemission", "of": {"line": "Sr 3d5/2"}, "method": {"name": "HSE06 without the valence electrons' spin–orbit coupling, with a core electron taken out of one atom in a supercell of 42 atoms, and the valence electrons relaxed (ΔSCF)", "program": "dft", "known_error": "In our tests without moments, this calculation in HSE06 put 15 measured lines of elements past Ti too low by 0.4 to 2.8 eV, so only differences between one element's crystals should be set against measurements."}, "notes": ["The hole leaves the supercell charged. The DFT code adds 0.13 eV for its periodic images, with the electrons' permittivity of 12.9 to 16.6 that it gives in r²SCAN.", "Counted from the valence band's top, an energy tells as much of that top as of the atom's charge, and a spectrum that is counted from the Fermi level would lie higher.", "If the valence band's top is mainly of the p states of Sb, spin–orbit coupling would raise it, and the energy with it, by tenths of an eV.", "The sites of Sr are numbered as the structure lists them, and a value without a site is the mean over its atoms.", "The energies are the calculation's own, with no measured line to set their scale. In the supercell, the DFT code's search for a lower state of the electrons was off. Satellites, vibrations and surfaces are left out.", "The remaining notes are on the crystal's structure and ground state.", "The ground state's two gaps alone don't show whether spin–orbit coupling has inverted the bands."], "caution": "The crystal's structure or ground state is in some doubt; see the notes after the results.", "values": {"binding_energy_from_the_valence_band_top_eV": 132.67, "binding_energy_from_the_valence_band_top_by_site_eV": {"Sr1": 132.82, "Sr2": 132.52}, "counted_from": "the valence band's top"}, "structure": {"cell": {"a": 17.222, "b": 4.567, "c": 12.651, "beta": 126.65}, "sites": [["Sr", "4i", 0.1003, 0, 0.4426], ["Sr", "4i", 0.2384, 0, 0.8426], ["Zn", "4i", 0.0924, 0, 0.154], ["Zn", "4i", 0.4611, 0, 0.1914], ["Sb", "4i", 0.1068, 0, 0.9535], ["Sb", "4i", 0.3453, 0, 0.6989], ["Sb", "4i", 0.4162, 0, 0.3673]], "relaxed_in": "r²SCAN+rVV10", "starting_structure": "a calculated one, made by putting other elements into a structure from the Materials Project or the Crystallography Open Database and relaxing it with the learned potential PET-OMat"}, "ground_state": {"method": "r²SCAN+rVV10", "program": "dft", "energy_above_hull_meV_per_atom": 0, "magnetic_order": "none"}, "notes_on_the_results": {"notes": ["The same calculation in plain r²SCAN gives a mean of 134.20 eV. Part of that difference is the core's own, and alike in all of the element's crystals.", "The energies include +0.36 eV, by which a finer search of the k-points moves their zero in the ground state's own functional.", "The remaining notes are on the crystal's structure and ground state.", "In r²SCAN+rVV10, a gap as narrow as this crystal's is often half the real one, or less."]}, "run_times": {"this_property": ["HSE06 single point (14 atoms, 20 k-points): 21 s on 16 vCPUs (AMD EPYC).", "r²SCAN DFPT permittivity and Born charges with their ground state (14 atoms, 80 k-points, 135-point k-mesh for the density and further k-points of its own for the field's response): 5.0 min on 16 vCPUs (Intel Xeon).", "pydefect, image-charge correction: 2 s on 4 vCPUs (AMD EPYC).", "HSE06 ΔSCF core-level binding energy from a ground state and a spin-polarised core-hole run, 2 runs (42 atoms, 9 k-points): 36 to 46 min each on 32 vCPUs.", "r²SCAN+rVV10 single point (14 atoms, 27 k-points): 30 s on 4 vCPUs (Intel Xeon).", "r²SCAN single point (14 atoms, 27 k-points): 22 s on 4 vCPUs (Intel Xeon).", "r²SCAN ΔSCF core-level binding energy from a ground state and a spin-polarised core-hole run, 2 runs (42 atoms, 9 k-points): 64 s to 2.5 min each on 16 vCPUs.", "Together these used 46 vCPU-hours."]}}